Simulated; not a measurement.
{"formula": "HfMn6Al6", "space_group": "Imm2", "property": "orbital make-up of the electronic states", "method": {"name": "r²SCAN, with Löwdin's projections of the states", "program": "our DFT code", "known_error": "In our tests on 61 crystals, our DFT code and VASP agreed within 0.05 eV on a centre and 1 point on a share nine times in ten, but another choice of orbitals often changes a share by 10 to 60% of itself, and typically moves a centre by 0.1 eV, or by 0.3 for an early metal's d and 0.7 for a metal's p."}, "notes": ["Our DFT code projects the states on free atoms' orbitals, made orthogonal by Löwdin's method, and our own script averages over energy, so counts and shares are approximate.", "A shell's centre is the mean energy of the middle 80% of its filled states, over all its element's atoms, and its marks are the means around their 10% and 90% points. Its count includes its share of the bonds, so a formally empty shell has one too.", "Energies are from the Fermi level, and states are counted down to −12 eV, or −17 for Hf 5d and Al 3p. A shell may have gaps between its marks, so its centre is a mean and needn't be a level. Weight in a distant band can pull a mark far out, and the centre too.", "Densities of states are of both spins, and are converged to about 5%, except beside narrow peaks and in dips. Those at the Fermi level are averaged over about 0.1 eV, so beside a steep edge they take in its tail.", "The rest of the states lies in shells that aren't named, such as most elements' outer s, or in no orbital, as between the atoms. Most metals' empty p shells aren't projected on, so their neighbours' counts and shares take in part of that weight.", "These states are calculated without spin–orbit coupling, which would split Hf 5d.", "The remaining notes are on the crystal's structure and ground state.", "r²SCAN can give a metal moments that are too large, or that the real one lacks, and can choose the wrong order."], "values": {"filled_shells": {"Hf 5d": {"electrons_per_atom": 3.2, "centre_eV": -2.33, "lower_mark_eV": -5.5, "upper_mark_eV": -0.5}, "Mn 3d": {"electrons_per_atom": 5.8, "centre_eV": -2.74, "lower_mark_eV": -4.4, "upper_mark_eV": -0.8}, "Al 3p": {"electrons_per_atom": 2.4, "centre_eV": -3.48, "lower_mark_eV": -7.3, "upper_mark_eV": -0.9}}, "states_at_the_fermi_level_per_eV_per_atom": 0.37, "mean_states_per_eV_per_atom_in_ranges_from_the_fermi_level": {"−1.5 to 0 eV": 0.64, "−0.3 to 0 eV": 0.46, "0 to 0.3 eV": 0.43, "0 to 1.5 eV": 0.75}, "shares_at_the_fermi_level_percent": {"Mn 3d": 57, "Al 3p": 23, "Hf 5d": 11, "the rest": 10}, "states_at_the_fermi_level_per_eV_per_atom_of_its_element": {"Hf 5d": 0.52, "Mn 3d": 0.46, "Al 3p": 0.18}}, "structure": {"cell": {"a": 8.613, "b": 8.839, "c": 5.048}, "sites": [["Hf", "2a", 0, 0, 0], ["Mn", "4c", 0.2363, 0, 0.4982], ["Mn", "8e", 0.2487, 0.254, 0.7652], ["Al", "4c", 0.3409, 0, 0.9826], ["Al", "4d", 0, 0.1824, 0.5144], ["Al", "4d", 0, 0.3479, 0.0287]], "relaxed_in": "r²SCAN", "starting_structure": "a calculated one from the Alexandria database"}, "ground_state": {"method": "r²SCAN", "program": "our DFT code", "energy_above_hull_meV_per_atom": 66, "magnetic_order": "antiferromagnetic"}, "notes_on_the_results": {"notes": ["Within 1.5 eV of the Fermi level the density of states, per eV and atom and averaged over about 0.1 eV, is highest (1.02) at +0.80 eV. Within 1.5 eV of the Fermi level it is lowest (0.37) at the Fermi level.", "The remaining notes are on the crystal's structure and ground state.", "The crystal's relaxation began in space group Immm with 13 atoms in the primitive cell, and didn't keep that symmetry."]}, "run_times": {"this_property": ["Our DFT code, r²SCAN single point with density of states (26 atoms, 112 k-points, 832-point k-mesh for the density of states, spin-polarised): 2.1 min on 16 vCPUs (AMD EPYC)."]}}